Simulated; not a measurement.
{"formula": "BiOSe", "space_group": "I4/mmm", "property": "dielectric response", "method": {"name": "r²SCAN perturbation theory, at 0 K", "program": "dft", "known_error": "In our tests of r²SCAN on salts of Pb or Bi, without spin–orbit coupling, the static permittivity was typically 17% from the measured one and up to 68% (12 crystals), and the electronic permittivity was typically 26% too low where it was over 10 (6 crystals)."}, "notes": ["The indices and the reflectance, at normal incidence, hold well below the gap and above the vibrations, and the polarisability is by Clausius and Mossotti's relation. A single permittivity is a mean over directions, and the single index and the reflectance follow from the mean electronic permittivity. The principal indices are listed lowest first, and the birefringence is their spread.", "Tensors have x along a and y in the plane of a and b, and a Born tensor is that of the atom at its site's listed position, with a row for each direction of the field.", "The listed frequencies are harmonic, at Γ and transverse, with each degenerate set given once. Stability away from Γ wasn't calculated.", "The remaining notes are on the crystal's structure and ground state.", "With spin–orbit coupling a gap in r²SCAN is usually too narrow, so it needn't be nearer the real one than the gap without."], "caution": "Some of these results are doubtful; see the notes after them.", "values": {"static_permittivity": 88.3, "electronic_permittivity": 11.2, "ionic_permittivity": 77.1, "refractive_index": 3.35, "principal_refractive_indices": [3.071, 3.48, 3.48], "birefringence": 0.41, "reflectance_below_the_gap": 0.292, "electronic_polarisability_Å3_per_formula_unit": 11.4, "static_permittivity_tensor": [[123, 0, 0], [0, 123, 0], [0, 0, 18.4]], "electronic_permittivity_tensor": [[12.1, 0, 0], [0, 12.1, 0], [0, 0, 9.43]], "born_charges_e": [{"site": "Bi", "mean": 5.77, "tensor": [[6.45, 0, 0], [0, 6.45, 0], [0, 0, 4.42]]}, {"site": "O", "mean": -3.89, "tensor": [[-4.11, 0, 0], [0, -4.11, 0], [0, 0, -3.46]]}, {"site": "Se", "mean": -1.88, "tensor": [[-2.34, 0, 0], [0, -2.34, 0], [0, 0, -0.96]]}], "infrared_active_frequencies_cm-1": [58, 99, 212, 398], "permittivity_that_each_adds": [63.3, 1.68, 10.8, 1.32], "other_optical_frequencies_cm-1": [49, 80, 148, 291, 342, 382], "highest_polar_longitudinal_frequency_cm-1": 476}, "structure": {"cell": {"a": 3.994, "c": 15.541}, "sites": [["Bi", "4e", 0, 0, 0.1694], ["O", "4d", 0, 0.5, 0.25], ["Se", "4e", 0, 0, 0.4245]], "relaxed_in": "r²SCAN", "starting_structure": "a calculated one from the Alexandria database"}, "ground_state": {"method": "r²SCAN", "program": "dft", "energy_above_hull_meV_per_atom": 39, "magnetic_order": "none"}, "notes_on_the_results": {"notes": ["The least direct gap is only 0.85 eV in r²SCAN, whose gaps are usually too narrow, and spin–orbit coupling is left out, so the electronic permittivity and the figures that follow from it may be far off.", "Of the 77.1 that the ions add to the mean permittivity, 63.3 comes from the vibration at 58 cm⁻¹ (kinetic energy 67% Se and 30% Bi) and 10.8 from that at 212 cm⁻¹ (92% O). The polar vibrations' mean frequency, weighted by what each adds and taken over inverse squares, is 64 cm⁻¹.", "The lowest optical vibration's kinetic energy is 91% Bi, and the highest one's 95% O.", "The structure's symmetry forbids piezoelectricity.", "The remaining notes are on the crystal's structure and ground state.", "Spin–orbit coupling narrows the gap in r²SCAN little, if at all. In our tests on such compounds of Pb, Bi or Po, that gap was typically 20 to 30% narrower than HSE06's, which may itself be too wide."]}, "run_times": {"this_property": ["r²SCAN DFPT Γ-point phonons, permittivity and Born charges with their ground state (6 atoms, 243 k-points, 1,125-point k-mesh for the density and further k-points of its own for the field's response): 61 s on 16 vCPUs (AMD EPYC).", "r²SCAN DFPT Γ-point phonons with their ground state (6 atoms, 800 k-points): 54 s on 16 vCPUs (AMD EPYC).", "Together these used 31 vCPU-minutes."]}}